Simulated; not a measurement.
{"what": "The least recoil energy that knocks GaCl off a surface, as in sputtering and in the ion step of plasma atomic layer etching", "surface": "a rearranged form of bare β-Ga₂O₃(010), then modified (O replaced by 2 Cl: 4 in the cell, or 2.9 per nm²)", "kick": "It's given to the group GaCl, led by its Ga, along the outward normal. All its atoms get the same velocity, whereas a real collision usually hits one. Of a recoil of the Ga alone, only 66% would be the motion of the group as a whole, so its threshold could be quite different.", "series": "Other records change the material, its ending, the modifier, its coverage, the kicked atoms or the angle.", "method": "Born–Oppenheimer molecular dynamics in plane-wave PAW DFT, with r²SCAN in VASP, a cutoff of 400 eV and no dipole correction. It has Γ alone, Gaussian smearing of 0.08 eV, whose free energy it follows, and the PAW files Cl, Ga_d and O.", "search": "The kicked atoms are given one common velocity, and the rest start still, at 0 K. Velocity Verlet moves them on VASP's forces, with no thermostat and a time step that keeps each move under about 0.1 Å. As bonds stretch, the electrons are solved again from spin-polarised starts, and a lower state is taken. A trial near the threshold then goes back to about where that state became the lower. The energy that it still gains is added to the outward motion of the kicked atoms and their ligands. A trial ends once the leading atom has turned back, or has come clear, with whatever it carries, by 2.5 Å more than the covalent radii's sum and at least 4 Å, or by 0.8 Å less once it's over the whole slab and pulled by under 0.2 eV/Å. One that does neither in 1.6 ps or 700 steps, or that nears the slab's next image, counts as not leaving. One that is clear counts as leaving if it has energy to spare. That is its kinetic energy along the normal, less the binding that remains and the numerical drift of the total energy, of which a hot molecule, or one with atoms that weren't kicked, is charged only its rise's share. The binding comes from the slab and the fragment calculated apart, each neutral and as it stands. Kicks are tried until one that takes it off and one that doesn't lie within 6%. That assumes that a stronger kick never does less, which can fail where the atom runs into others or can take them with it. Where that seemed likely, a weaker kick was tried too.", "limits": "This is one site and one direction, and counts only the first flight. What leaves is taken to be neutral, and the electrons stay in their lowest state that was found. Their total spin is free to change, which a real flight may be too quick for, and would then cost more. There are no vibrations, which would spread the threshold, and no spin–orbit coupling, which would lower it for a heavy open-shell atom. It isn't the ion energy at which sputtering begins, since an ion passes on only part of its energy, and that has to be turned outwards.", "check_against_measurements": "Three thresholds in r²SCAN were checked against electron-beam damage. A threshold's largest part is the energy to free an atom, which was checked by 24 elements' cohesive energies, without zero-point or spin–orbit terms. In r²SCAN those are a mean of 0.36 eV (6%) off, and the differences between elements 0.51 eV (25%), of which 94% have the right sign. The three thresholds meet the marks that were set beforehand, and those differences miss theirs, of 20%. Neither check has a surface of this sort, so it's unchecked.", "slab": "Ga₄₈Cl₈O₆₈, over 137 Å². The slab was cut from the bulk crystal, with 6 planes, of which the lowest 2 are held. Its back is bare and relaxed. All that, and any count in its name, describes the surface as it was first made. A further search with nothing added, on learned potentials and then in DFT, found a rearranged form, which is the start here. Its energy against the first, in eV a cell, is -1.19 in r²SCAN+rVV10, -2.11 in RPBE and -1.30 in rev-vdW-DF2. Back bonds broken: 10 Ga–O. New ones: 14 Ga–O. A real surface needn't have this form. The modified layer is the lowest, in r²SCAN+rVV10 in our DFT code, of those that learned potentials proposed after 10,155 trial structures. A plasma leaves a layer that is less ordered, and often thicker. Its lattice is r²SCAN+rVV10's, from our DFT code. Its free atoms were relaxed in r²SCAN in VASP, to a largest force of 0.03 eV/Å.", "threshold_in_r²SCAN": {"eV": 7.9, "between_eV": [7.827, 8.158], "found": "where the spare energy vanishes, by interpolation", "the_Ga_leaves_just_above_it_as": "GaCl₂"}, "the_kicked_atoms": {"about": "In r²SCAN, before the kick. Bonds are judged by distance, up to 1.25 times the covalent radii's sum, but none is counted between a compound's cations, and only one for an H on a non-metal. Bader's charges scatter by about 0.1 e between like atoms.", "kicked_mass_Da": 105.2, "depth_of_the_Ga_under_the_highest_atom_Å": 1.63, "bonds_to_the_rest_Å": {"Ga–O": [1.84, 1.88], "Ga–Cl": [2.3]}, "bonds_within_the_group_Å": {"Ga–Cl": [2.09]}, "Bader_charges_e": {"the_kicked_Ga": 1.74, "the_whole_group": 1.23, "mean_of_the_atoms_that_hold_it": {"Cl": -0.55, "O": -1.28}}, "the_slab's_gap_on_these_k_points_eV": 2.08}, "frozen_removal_energy": {"about": "The energy to take the kicked atoms far away with every atom frozen, theirs and the slab's, as single points on the r²SCAN structure. The slab and the free atoms are each neutral, and each the lowest that a few starting spins led to. The other methods start from r²SCAN's electronic states, and only rVV10 has long-range dispersion. Nothing relaxes, so it's more than a desorption energy.", "eV": {"r²SCAN": 7.2, "r²SCAN+rVV10": 7.51, "PBEsol": 6.95, "RPBE": 5.61, "HSE06": 7.39}, "the_methods": "agree that it costs energy", "spread_eV": 1.91, "spread_%_of_r²SCAN's": 26.5, "moments_in_r²SCAN_μB": {"free GaCl": 0, "the slab that is left": 1.63}, "note": "A level of the slab's is partly filled, by the smearing or at only some k-points, so its moment isn't an isolated vacancy's."}, "trials_in_r²SCAN": [{"kick_eV": 7.827, "outcome": "GaCl₂ comes clear, but would fall back", "after_fs": 203, "steps_calculated": 79, "highest_rise_of_the_group's_centre_Å": 3.05, "kinetic_energy_along_the_normal_eV": 0.33, "binding_that_remains_eV": 0.41, "spare_eV": -0.12, "gained_by_changes_of_spin_state_eV": 0.01, "drift_of_the_total_energy_%_of_the_kick": 1.3}, {"kick_eV": 8.158, "outcome": "GaCl₂ leaves", "after_fs": 173, "steps_calculated": 67, "highest_rise_of_the_group's_centre_Å": 3.09, "kinetic_energy_along_the_normal_eV": 0.71, "binding_that_remains_eV": 0.23, "spare_eV": 0.41, "gained_by_changes_of_spin_state_eV": 0.01, "drift_of_the_total_energy_%_of_the_kick": 1.6}, {"kick_eV": 8.567, "outcome": "GaCl₂ leaves", "after_fs": 153, "steps_calculated": 59, "highest_rise_of_the_group's_centre_Å": 3.16, "kinetic_energy_along_the_normal_eV": 1.19, "binding_that_remains_eV": 0.25, "spare_eV": 0.86, "gained_by_changes_of_spin_state_eV": 0.03, "drift_of_the_total_energy_%_of_the_kick": 1.5}, {"kick_eV": 10.38, "outcome": "GaCl₂ leaves", "after_fs": 133, "steps_calculated": 52, "highest_rise_of_the_group's_centre_Å": 3.61, "kinetic_energy_along_the_normal_eV": 2.83, "binding_that_remains_eV": 0.31, "spare_eV": 2.42, "gained_by_changes_of_spin_state_eV": 0.03, "drift_of_the_total_energy_%_of_the_kick": 1.3}], "the_slowest_flight_that_left": {"about": "In r²SCAN, after the kick of 8.158 eV. The rise, the kinetic energy and the pull are along the normal, for the centre of mass of the kicked atoms with any ligands that hung on them, less any that have broken away. Their moment is that within the PAW spheres, which hold only part of it.", "columns": ["fs", "rise_Å", "kinetic_energy_eV", "the_cell's_potential_energy_eV", "pull_back_eV_per_Å", "moment_μB"], "rows": [[14.59, 0.54, 6.63, 1.35, 4.35, 0.0], [29.45, 1.02, 4.43, 3.17, 4.74, 0.0], [49.55, 1.5, 2.24, 4.71, 3.87, 0.0], [82.55, 2.04, 1.01, 5.71, 1.12, 0.0], [121.55, 2.52, 0.76, 6.04, 0.23, 0.29], [166.55, 3.02, 0.61, 6.46, 0.22, 0.45]], "hardest_pull_eV_per_Å": 4.8, "at_a_rise_of_Å": 1.09, "as_GaCl₂_comes_clear": {"angle_from_the_normal_deg": 23, "kinetic_energy_of_its_sideways_motion_eV": 0.13, "kinetic_energy_of_its_rotation_and_vibration_eV": 0.25, "kinetic_energy_of_the_slab_eV": 0.75, "largest_move_of_an_atom_of_the_slab_Å": 0.41}}, "tests_of_the_method": {"The frozen removal energy in r²SCAN on a shifted 2×2 mesh": {"eV": 7.24, "difference_eV": 0.04, "difference_%": 0.5}}, "structure": {"about": "In Å, with atoms counted from 0.", "cell": [[11.595, 0.0, 0.0], [-2.913, 11.854, 0.0], [0.0, 0.0, 24.6]], "symbols": ["Ga", "Ga", "Ga", "Ga", "Ga", "Ga", "Ga", "Ga", "O", "O", "O", "O", "O", "O", "O", "O", "O", "O", "O", "O", "Ga", "Ga", "Ga", "Ga", "Ga", "Ga", "Ga", "Ga", "O", "O", "O", "O", "O", "O", "O", "O", "O", "O", "O", "O", "Ga", "Ga", "Ga", "Ga", "O", "O", "O", "O", "O", "O", "Ga", "Ga", "Ga", "Ga", "O", "O", "O", "O", "O", "Ga", "Ga", "Ga", "Ga", "O", "O", "O", "Ga", "Ga", "Ga", "Ga", "O", "O", "O", "O", "O", "O", "O", "O", "O", "Ga", "Ga", "Ga", "Ga", "O", "O", "O", "O", "O", "O", "Ga", "Ga", "Ga", "Ga", "O", "O", "O", "O", "O", "Ga", "Ga", "Ga", "Ga", "O", "O", "O", "Ga", "Ga", "Ga", "Ga", "O", "O", "O", "O", "O", "O", "O", "Cl", "Cl", "Cl", "Cl", "Cl", "Cl", "Cl", "Cl"], "positions": [[2.92, 7.38, 2.366], [8.718, 7.38, 2.366], [-0.049, 4.481, 2.366], [5.748, 4.481, 2.366], [1.456, 10.06, 2.404], [7.253, 10.06, 2.404], [1.415, 1.8, 2.404], [7.212, 1.8, 2.404], [-1.263, 7.878, 2.001], [4.535, 7.878, 2.001], [4.134, 3.983, 2.0], [9.931, 3.983, 2.0], [1.372, 8.219, 2.035], [7.17, 8.219, 2.035], [1.499, 3.641, 2.036], [7.296, 3.641, 2.036], [1.456, 0.069, 2.014], [7.253, 0.069, 2.014], [1.416, 11.791, 2.014], [7.213, 11.791, 2.014], [4.34, 0.983, 3.488], [10.137, 0.983, 3.488], [-1.469, 10.877, 3.488], [4.329, 10.877, 3.488], [3.006, 4.064, 3.47], [8.803, 4.064, 3.47], [-0.135, 7.796, 3.471], [5.663, 7.796, 3.471], [0.068, 2.008, 3.723], [5.866, 2.008, 3.723], [2.803, 9.852, 3.722], [8.6, 9.852, 3.722], [2.818, 2.07, 3.684], [8.616, 2.07, 3.684], [0.053, 9.79, 3.684], [5.85, 9.79, 3.684], [0.099, 5.854, 3.574], [5.896, 5.854, 3.574], [2.772, 6.006, 3.574], [8.57, 6.006, 3.574], [2.861, 6.902, 5.224], [-0.015, 4.9, 5.19], [1.544, 9.966, 5.179], [1.323, 1.927, 5.261], [-1.331, 7.772, 5.049], [4.109, 4.125, 5.155], [1.306, 7.963, 5.139], [1.546, 3.893, 5.152], [1.488, 0.002, 5.119], [4.304, 0.026, 5.107], [4.334, 1.086, 6.621], [-1.466, 10.865, 6.672], [2.967, 4.062, 6.766], [-0.152, 7.836, 6.518], [0.09, 1.96, 6.746], [2.767, 2.088, 6.692], [0.111, 9.803, 6.604], [0.07, 5.954, 6.7], [2.857, 5.998, 6.838], [2.955, 7.029, 8.374], [0.057, 4.953, 8.257], [1.518, 9.973, 8.014], [1.267, 1.993, 8.269], [-1.232, 8.023, 8.108], [4.284, 3.961, 8.289], [-1.482, 11.879, 8.212], [3.976, 3.034, 9.91], [0.011, 11.817, 9.319], [4.501, 5.776, 10.946], [-0.054, 8.117, 9.577], [7.358, 3.829, 8.141], [5.846, 6.08, 9.686], [2.878, 6.298, 10.089], [1.439, 8.097, 8.313], [2.795, 9.857, 6.643], [1.425, 11.84, 8.103], [-0.236, 13.599, 9.688], [4.109, 4.108, 11.355], [0.364, 10.031, 9.614], [8.644, 6.906, 5.208], [5.779, 4.882, 5.178], [7.326, 9.955, 5.173], [7.172, 1.912, 5.222], [4.48, 7.751, 5.076], [9.916, 4.146, 5.15], [7.096, 7.951, 5.098], [7.356, 3.897, 5.131], [7.283, -0.021, 5.127], [10.117, 0.023, 5.133], [10.109, 1.008, 6.723], [4.351, 10.841, 6.7], [8.758, 4.054, 6.739], [5.664, 7.79, 6.571], [5.946, 1.93, 6.708], [8.586, 2.072, 6.628], [5.895, 9.771, 6.575], [5.831, 5.897, 6.7], [8.685, 6.002, 6.821], [8.773, 7.107, 8.302], [5.896, 4.895, 8.246], [7.272, 9.944, 7.987], [7.166, 1.87, 8.192], [4.503, 7.991, 8.198], [10.017, 4.107, 8.295], [4.381, 11.747, 8.283], [9.511, 3.214, 9.87], [5.786, 11.708, 9.624], [12.908, 5.952, 11.067], [5.864, 8.01, 9.538], [13.139, 3.884, 8.165], [11.693, 6.125, 9.696], [7.147, 7.959, 8.022], [8.595, 9.853, 6.649], [7.184, 11.785, 8.219], [5.655, 13.613, 9.427], [6.355, 9.794, 9.611], [11.522, 2.193, 10.275], [5.012, 7.761, 11.857], [5.776, 1.764, 10.233], [-2.812, 7.289, 10.494], [0.658, 8.037, 11.799], [5.403, 11.635, 11.762], [12.859, 4.637, 12.695], [8.986, 4.206, 11.669]], "held_atoms": [0, 1, 2, 3, 4, 5, 6, 7, 8, 9, 10, 11, 12, 13, 14, 15, 16, 17, 18, 19, 20, 21, 22, 23, 24, 25, 26, 27, 28, 29, 30, 31, 32, 33, 34, 35, 36, 37, 38, 39], "kicked_atoms": [107, 122], "direction_of_the_kick": [0, 0, 1], "moves_of_over_0.2_Å_by_the_end_of_the_trial_at_8.158_eV": {"Ga 67": [-0.06, -0.18, 0.1], "O 72": [0.05, 0.34, 0.01], "O 77": [-0.24, 0.07, 0.12], "O 78": [0.04, -0.16, 0.13], "Ga 107": [-0.13, 0.32, 2.91], "O 110": [0.07, 0.16, 0.26], "Cl 117": [0.32, -0.14, 0.2], "Cl 118": [0.01, 0.21, 0.08], "Cl 120": [0.15, 0.36, 1.63], "Cl 122": [0.3, 1.39, 3.43]}}, "run_times": ["r²SCAN relaxation in VASP (124 atoms): 1,075 s on 32 vCPUs (AMD EPYC).", "single point in VASP (r²SCAN), 8 runs (121 to 124 atoms): 183 to 3,980 s each on 32 vCPUs (AMD EPYC, Intel Xeon).", "single points of a free atom or molecule in VASP, in several spin states (r²SCAN), 5 runs (2 to 3 atoms): 58 to 73 s each on 16 vCPUs (AMD EPYC, Intel Xeon).", "a leg of a r²SCAN trajectory in VASP, 17 runs (124 atoms): 2,944 to 20,970 s each on 32 vCPUs (AMD EPYC, Intel Xeon).", "single points in VASP (r²SCAN, r²SCAN+rVV10, PBEsol, RPBE), 2 runs (122 to 124 atoms): 277 to 1,753 s each on 32 vCPUs (AMD EPYC).", "single points of a free atom or molecule in VASP, in several spin states (r²SCAN, r²SCAN+rVV10, PBEsol, RPBE) (2 atoms): 94 s on 16 vCPUs (Intel Xeon).", "r²SCAN single point in VASP, with Bader's charges by critic2 (124 atoms): 200 s on 32 vCPUs (AMD EPYC).", "single points in VASP (r²SCAN, HSE06), 2 runs (122 to 124 atoms): 934 to 4,291 s each on 32 vCPUs (AMD EPYC, Intel Xeon).", "single points of a free atom or molecule in VASP, in several spin states (r²SCAN, HSE06) (2 atoms): 68 s on 16 vCPUs (AMD EPYC)."]}